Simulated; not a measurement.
{"formula": "Mo6Co6C", "space_group": "Fd-3m", "property": "pair of antisites", "of": {"defect": "Co and Mo on each other's sites", "charge": 0}, "method": {"name": "r²SCAN supercell, relaxed in a fixed cell", "program": "dft", "known_error": "It wasn't checked against measurement; in our tests larger cells changed it by up to 0.52 eV, and may change it by more where the two atoms aren't neighbours or leave their sites."}, "notes": ["Two nearby atoms of unlike elements, from among Co and Mo, were exchanged in a ferromagnetic supercell of 104 atoms that repeats every 10.9 Å, and all atoms were relaxed in the fixed cell.", "An element's sites are numbered in the order in which the structure lists them.", "The remaining notes are on the crystal's structure and ground state.", "r²SCAN puts the magnetic metals Cr, Fe and Co too low in energy beside many of their compounds, so one that has been made can seem unstable, most of all where that element is among its competing phases.", "r²SCAN can give a metal moments that are too large, or that the real one lacks, and can choose the wrong order."], "structure": {"origin_choice": 2, "cell": {"a": 10.887}, "sites": [["Mo", "48f", 0.429, 0.125, 0.125], ["Co", "16c", 0, 0, 0], ["Co", "32e", 0.2051, 0.2051, 0.2051], ["C", "8b", 0.375, 0.375, 0.375]], "relaxed_in": "r²SCAN", "starting_structure": "a calculated one from the Materials Project"}, "values": {"energy_to_exchange_two_nearby_atoms_eV": 1.84}, "ground_state": {"method": "r²SCAN", "program": "dft", "energy_above_hull_meV_per_atom": 33, "magnetic_order": "ferromagnetic"}, "notes_on_the_results": {"notes": ["The cheapest pair is Co2–Mo (2.73 Å), whose exchange takes 1.84 eV.", "The mean distance to the atoms that were nearest to each site goes from 2.40 to 2.46 Å with Mo on Co2's site (6 Co, which end at 2.38 to 2.54 Å) and from 2.13 to 2.07 Å with Co on Mo's site (1 C).", "The exchanged atoms' moments: Co +1.7 μB, against +1.7 on its own site. Each is counted in a sphere whose size follows the atom's shortest bond, so part of a change can come from that. It changes the crystal's net moment by −1.49 μB.", "A learned potential (PET-OMat) gave DFT its first guesses, and found no other low minimum by pushing the atoms around this pair, leaving aside any in which it goes back. Also relaxed: Co2–Mo (2.63 Å), 0.09 eV higher; Co1–Mo (2.74 Å), 0.12 eV higher."]}, "run_times": {"this_property": ["The learned potential PET-OMat, relaxations of a supercell with an antisite pair (104 atoms, 3 defect positions): 49 s on 16 vCPUs (AMD EPYC).", "r²SCAN relaxation in a fixed cell, 4 runs (104 atoms, 3×3×3 k-mesh, spin-polarised): from 6.4 min (4 steps) to 8.9 min (6 steps) on 16 vCPUs (AMD EPYC), summing to 31 min.", "r²SCAN single point, 13 runs (spin-polarised): from 26 s (26 atoms, 432 k-points) to 16 min (104 atoms, 108 k-points) on 16 vCPUs (AMD EPYC), summing to 93 min.", "r²SCAN single point (26 atoms, 108 k-points, spin-polarised): 23 s on 4 vCPUs (AMD EPYC).", "Together these used 33 vCPU-hours.", "Its runs, timed or not, include those on the perfect crystal."]}}